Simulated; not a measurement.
{"formula": "Na4In3RuO8", "space_group": "R-3m", "property": "Mössbauer parameters", "of": {"nucleus": "99Ru"}, "method": {"name": "r²SCAN", "program": "dft", "known_error": "In our tests its isomer shifts missed 11 measured ones by 0.06 mm/s on average, of a range of 1.9."}, "notes": ["The parameters are for atoms at rest. Velocities are for the γ ray of 89.4 keV. The coupling is eQVzz, for the excited level's tabulated quadrupole moment Q of +231 mb (Stone, IAEA, INDC(NDS)-0833, 2021).", "The hyperfine field rests on the calculated magnetic order, leaves out its orbital and dipolar parts, which can be as large, and isn't given as a value. In our tests on two oxides, with parallel spins, it was 0.9 and 2.9 times the measured one.", "The isomer shift is against Ru metal, from the density at the nucleus by a straight line that is fitted to the measured shifts of 11 sites. Four of those are complex ions, which we calculated in salts of our own choice. We haven't compared this nucleus's calculated couplings with measured ones.", "Spin–orbit coupling is left out, which can move the gradients at and beside In. In our tests it moved some heavy elements' by next to nothing, and Bi's in Bi₂Se₃ by over half.", "The gradients are those of the magnetic state, whose order, uneven filling of the orbitals or slight distortion can give a site a gradient or an asymmetry that the structure's symmetry forbids.", "The gradient at Ru depends on how its open d shell is filled, which spin–orbit coupling, left out here, can change. In our tests on four salts of Fe with nearly degenerate d orbitals, the splittings were mostly 1.6 to 3 times too large.", "The remaining notes are on the crystal's structure and ground state.", "r²SCAN can choose the wrong magnetic order, or give one to a crystal that really has none."], "caution": "The crystal's structure or ground state is in some doubt; see the notes after the results.", "structure": {"cell": {"a": 6.426, "c": 16.119}, "sites": [["Na", "3a", 0, 0, 0], ["Na", "9e", 0.5, 0, 0], ["In", "9d", 0.5, 0, 0.5], ["Ru", "3b", 0, 0, 0.5], ["O", "6c", 0, 0, 0.2391], ["O", "18h", 0.1615, 0.8385, 0.5699]], "relaxed_in": "r²SCAN", "starting_structure": "a calculated one from the Alexandria database"}, "values": {"sites": {"Ru": {"isomer_shift_mm_per_s": -0.64, "quadrupole_coupling_mm_per_s": 1.37, "Vzz_1e21_V_per_m2": 17.7, "asymmetry": 0, "Vzz_axis": "along c", "contact_hyperfine_field_T": null}}}, "ground_state": {"method": "r²SCAN", "program": "dft", "energy_above_hull_meV_per_atom": 37, "magnetic_order": "ferromagnetic", "kind_of_order_is_decided_in_this_method": false}, "notes_on_the_results": {"notes": ["At Ru the calculation gives a contact hyperfine field of −18.0 T, counted as positive along the crystal's net spin moment.", "By Löwdin's projections, Ru's d orbitals hold 6.52 electrons, and dxy + dx²−y² − (dxz + dyz)/2 − dz² is +0.43, with z along the axis of Vzz. These counts move charge from anions to cations, so they compare only between sites with like neighbours, and to about 0.03 electron. A positive imbalance makes Vzz more positive, but uneven p orbitals, which aren't counted, often outweigh it.", "The remaining notes are on the crystal's structure and ground state.", "The magnetic order is undecided, since the lowest states are too close to rank with confidence.", "The gap depends on the order: in r²SCAN and on the same k-points, another state, with opposed spins and no net moment, has a gap that is 0.24 eV wider.", "Without a U, the gap in r²SCAN of a compound with moments on an open d shell can be several times too narrow.", "The ground state leaves out spin–orbit coupling, which is strong on Ru, and can change or remove the moments, and with them the order and any gap."]}, "run_times": {"this_property": ["r²SCAN single point with electric field gradients (16 atoms, 6×6×6 k-mesh, spin-polarised): 10 s on 16 vCPUs (Intel Xeon).", "r²SCAN single point (16 atoms, 6×6×6 k-mesh, spin-polarised): 15 s on 16 vCPUs (Intel Xeon).", "Together these used 6.7 vCPU-minutes."]}}